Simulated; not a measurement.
{"formula": "Cu3AsS4", "space_group": "Pmn2_1", "property": "Raman spectrum", "method": {"name": "harmonic modes at Γ, from force constants, Born charges and Raman tensors by perturbation theory in r²SCAN, with Placzek's formula for a powder's areas at 532 nm and 300 K, off resonance", "program": "The DFT code, with our own scripts for the modes, their symmetries and their areas", "known_error": "In our tests on 40 insulators, half of 110 measured Raman lines were met within 1.4%, and nine in ten within 7%."}, "notes": ["Strongest means of largest area. Widths aren't calculated, and a narrow line may stand taller.", "Only a few kinds of bond are examined in naming a mode's motion, so it may also stretch others.", "The remaining notes are on the crystal's structure and ground state.", "r²SCAN puts Cu's and Ag's filled d levels too high, so such a compound's gap is typically 0.6 to 1.1 eV too narrow, and can close."], "caution": "Some of these results are doubtful; see the notes after them.", "structure": {"cell": {"a": 7.373, "b": 6.407, "c": 6.127}, "sites": [["Cu", "2a", 0, 0.1595, 0], ["Cu", "4b", 0.2494, 0.3285, 0.5047], ["As", "2a", 0, 0.83, 0.498], ["S", "2a", 0, 0.1575, 0.3719], ["S", "2a", 0, 0.8268, 0.8646], ["S", "4b", 0.2489, 0.6626, 0.3747]], "relaxed_in": "r²SCAN", "starting_structure": "a measured one from the Crystallography Open Database"}, "values": {"lines_allowed_by_symmetry": 45, "strongest_line_cm-1": null, "strongest_line_percent_of_area": null, "strongest_line_efficiency_1e-9_per_cm_per_sr": null, "total_efficiency_1e-9_per_cm_per_sr": null, "lines": [{"frequency_cm-1": 63, "symmetry": "A2", "area_percent_of_strongest": null, "kinetic_energy_and_motion": "Cu 77%, S 22%"}, {"frequency_cm-1": 69, "symmetry": "A2", "area_percent_of_strongest": null, "kinetic_energy_and_motion": "Cu 50%, As 26%, S 24%"}, {"frequency_cm-1": 71, "symmetry": "A1", "area_percent_of_strongest": null, "kinetic_energy_and_motion": "Cu 69%, S 24%"}, {"frequency_cm-1": 78, "symmetry": "B1", "area_percent_of_strongest": null, "kinetic_energy_and_motion": "Cu 83%"}, {"frequency_cm-1": 81, "symmetry": "B1", "area_percent_of_strongest": null, "kinetic_energy_and_motion": "Cu 79%, S 16%"}, {"frequency_cm-1": 82, "symmetry": "B2", "area_percent_of_strongest": null, "kinetic_energy_and_motion": "Cu 85%"}, {"frequency_cm-1": 84, "symmetry": "A2", "area_percent_of_strongest": null, "kinetic_energy_and_motion": "Cu 80%, S 18%"}, {"frequency_cm-1": 85, "symmetry": "A1", "area_percent_of_strongest": null, "kinetic_energy_and_motion": "Cu 81%, S 16%"}, {"frequency_cm-1": 94, "symmetry": "A2", "area_percent_of_strongest": null, "kinetic_energy_and_motion": "Cu 76%"}, {"frequency_cm-1": 102, "symmetry": "B2", "area_percent_of_strongest": null, "kinetic_energy_and_motion": "Cu 56%, As 25%, S 19%"}, {"frequency_cm-1": 105, "symmetry": "A1", "area_percent_of_strongest": null, "kinetic_energy_and_motion": "Cu 54%, As 32%"}, {"frequency_cm-1": 107, "symmetry": "B2", "area_percent_of_strongest": null, "kinetic_energy_and_motion": "Cu 71%"}, {"frequency_cm-1": 111, "symmetry": "B1", "area_percent_of_strongest": null, "kinetic_energy_and_motion": "Cu 69%, As 18%"}, {"frequency_cm-1": 117, "symmetry": "A1", "area_percent_of_strongest": null, "kinetic_energy_and_motion": "Cu 74%, As 18%"}, {"frequency_cm-1": 137, "symmetry": "B2", "area_percent_of_strongest": null, "kinetic_energy_and_motion": "Cu 99%"}, {"frequency_cm-1": 142, "symmetry": "A2", "area_percent_of_strongest": null, "kinetic_energy_and_motion": "Cu 60%, As 24%, S 16%"}, {"frequency_cm-1": 151, "symmetry": "B1", "area_percent_of_strongest": null, "kinetic_energy_and_motion": "Cu 72%, As 17%"}, {"frequency_cm-1": 152, "symmetry": "B2", "area_percent_of_strongest": null, "kinetic_energy_and_motion": "Cu 52%, As 31%, S 18%"}, {"frequency_cm-1": 157, "symmetry": "A1", "area_percent_of_strongest": null, "kinetic_energy_and_motion": "Cu 62%, As 25%"}, {"frequency_cm-1": 172, "symmetry": "A1", "area_percent_of_strongest": null, "kinetic_energy_and_motion": "Cu 61%, As 29%"}, {"frequency_cm-1": 173, "symmetry": "B2", "area_percent_of_strongest": null, "kinetic_energy_and_motion": "Cu 44%, As 36%, S 20%"}, {"frequency_cm-1": 242, "symmetry": "A2", "area_percent_of_strongest": null, "kinetic_energy_and_motion": "S 78%, Cu 22%; stretches Cu–S"}, {"frequency_cm-1": 247, "symmetry": "A1", "area_percent_of_strongest": null, "kinetic_energy_and_motion": "S 80%, Cu 19%; stretches Cu–S"}, {"frequency_cm-1": 249, "symmetry": "B1", "area_percent_of_strongest": null, "kinetic_energy_and_motion": "S 76%, Cu 21%; stretches Cu–S"}, {"frequency_cm-1": 254, "symmetry": "B2", "area_percent_of_strongest": null, "kinetic_energy_and_motion": "S 77%, Cu 16%; stretches Cu–S"}, {"frequency_cm-1": 256, "symmetry": "A2", "area_percent_of_strongest": null, "kinetic_energy_and_motion": "S 88%; stretches Cu–S"}, {"frequency_cm-1": 261, "symmetry": "A1", "area_percent_of_strongest": null, "kinetic_energy_and_motion": "S 77%, Cu 16%; stretches Cu–S"}, {"frequency_cm-1": 262, "symmetry": "B2", "area_percent_of_strongest": null, "kinetic_energy_and_motion": "S 91%; stretches Cu–S"}, {"frequency_cm-1": 264, "symmetry": "B1", "area_percent_of_strongest": null, "kinetic_energy_and_motion": "S 86%; stretches Cu–S"}, {"frequency_cm-1": 278, "symmetry": "B2", "area_percent_of_strongest": null, "kinetic_energy_and_motion": "S 86%; stretches Cu–S"}, {"frequency_cm-1": 279, "symmetry": "A2", "area_percent_of_strongest": null, "kinetic_energy_and_motion": "S 82%, Cu 16%; stretches Cu–S"}, {"frequency_cm-1": 283, "symmetry": "A1", "area_percent_of_strongest": null, "kinetic_energy_and_motion": "S 97%; stretches Cu–S"}, {"frequency_cm-1": 285, "symmetry": "B1", "area_percent_of_strongest": null, "kinetic_energy_and_motion": "S 95%; stretches Cu–S"}, {"frequency_cm-1": 292, "symmetry": "A1", "area_percent_of_strongest": null, "kinetic_energy_and_motion": "S 85%; stretches Cu–S"}, {"frequency_cm-1": 296, "symmetry": "B2", "area_percent_of_strongest": null, "kinetic_energy_and_motion": "S 94%; stretches Cu–S"}, {"frequency_cm-1": 302, "symmetry": "A2", "area_percent_of_strongest": null, "kinetic_energy_and_motion": "S 88%; stretches Cu–S"}, {"frequency_cm-1": 307, "symmetry": "B1", "area_percent_of_strongest": null, "kinetic_energy_and_motion": "S 81%; stretches Cu–S"}, {"frequency_cm-1": 310, "symmetry": "A1", "area_percent_of_strongest": null, "kinetic_energy_and_motion": "S 98%; stretches As–S"}, {"frequency_cm-1": 323, "symmetry": "B1", "area_percent_of_strongest": null, "kinetic_energy_and_motion": "S 73%, As 24%; stretches As–S"}, {"frequency_cm-1": 324, "symmetry": "B2", "area_percent_of_strongest": null, "kinetic_energy_and_motion": "S 96%"}, {"frequency_cm-1": 332, "symmetry": "A2", "area_percent_of_strongest": null, "kinetic_energy_and_motion": "S 70%, As 29%; stretches As–S"}, {"frequency_cm-1": 339, "symmetry": "A1", "area_percent_of_strongest": null, "kinetic_energy_and_motion": "S 70%, As 30%; stretches As–S"}, {"frequency_cm-1": 345, "symmetry": "A1", "area_percent_of_strongest": null, "kinetic_energy_and_motion": "S 76%, As 24%; stretches As–S"}, {"frequency_cm-1": 348, "symmetry": "B2", "area_percent_of_strongest": null, "kinetic_energy_and_motion": "S 69%, As 31%; stretches As–S"}, {"frequency_cm-1": 348, "symmetry": "B2", "area_percent_of_strongest": null, "kinetic_energy_and_motion": "S 70%, As 30%; stretches As–S"}], "optical_modes_by_where_symmetry_allows_them": {"Raman": "10A2", "Raman and infrared": "13A1 + 9B1 + 13B2"}, "mean_electronic_permittivity": null}, "ground_state": {"method": "r²SCAN", "program": "dft", "energy_above_hull_meV_per_atom": 24, "magnetic_order": "none"}, "notes_on_the_results": {"notes": ["In r²SCAN the crystal has almost no gap, so any laser would be in resonance.", "In r²SCAN the least direct gap is only 0.16 eV, under our limit of 0.3 eV, below which the response to a field may not be converged.", "In r²SCAN the least direct gap is only 0.16 eV, under our limit of 0.7 eV, below which a response of third order depends strongly on the gap, and may not be converged. So the lines' areas, the permittivity and any longitudinal frequency are unsettled, and nothing that rests on them counts as a value.", "By the unsettled areas, the line of largest area, at 310 cm⁻¹ and of symmetry A1, has an efficiency of 1156002 × 10⁻⁹ per cm and steradian, and 61% of the area of all the transverse lines. Together, they have 1905191 × 10⁻⁹ per cm and steradian.", "In the vibration at 310 cm⁻¹, with the largest move of an atom taken as 0.1 Å, the first-order changes of length include +0.05 to +0.11 Å for As–S (2.24 to 2.26 Å long) and −0.05 to 0.00 Å for Cu–S (2.27 to 2.31 Å long, and changing most at 2.27).", "For the three strongest lines by the unsettled areas, the sites with at least 15% of the kinetic energy are: S2 (46%), S3 (32%) and S1 (20%) in the A1 line at 310 cm⁻¹; S3 (67%) and S1 (16%) in the A1 line at 283 cm⁻¹; S3 (53%) and S1 (22%) in the A1 line at 261 cm⁻¹. An element's sites are numbered in the structure's order.", "With a least direct gap of only 0.16 eV in r²SCAN, the Raman strengths are rough, and in our test a gap of 1.2 eV gave ZnO the wrong strongest line. They grow fast as a gap narrows, so any error in the gap shows in them, and a laser of 2.33 eV that is near the real gap, or above it, gives other strengths, by resonance.", "Polar modes are given at their transverse frequencies, with only the Raman area that is scattered within about 15 cm⁻¹ of those. Their longitudinal and oblique waves scatter at other frequencies, up to 354 cm⁻¹, and are left out of the lines, the total and the shares.", "A separate calculation of its harmonic spectrum, by frozen waves, found no imaginary mode at its own wavevectors."]}, "run_times": {"this_property": ["r²SCAN DFPT Γ-point phonons with their ground state (16 atoms, 150 k-points): 95 s on 16 vCPUs (AMD EPYC).", "r²SCAN DFPT Γ-point phonons, permittivity and Born charges with their ground state (16 atoms, 150 k-points, 1,694-point k-mesh for the density and further k-points of its own for the field's response): 20 s on one H100 GPU.", "r²SCAN DFPT Raman tensors and χ⁽²⁾ with their ground state (16 atoms, 48 k-points, 1,300-point k-mesh for the density and further k-points of its own for the field's response): 63 min on 16 vCPUs (AMD EPYC).", "Together these used 17 vCPU-hours and 20 s of an H100."]}}